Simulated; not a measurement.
{"formula": "RuRh5Al6", "space_group": "Immm", "property": "relaxed structure and formation energy", "method": {"name": "r²SCAN", "program": "dft", "known_error": "On alloys and other crystals with few anions or none in our tests, it missed measured formation enthalpies by 0.05 eV per atom and volumes by 1.5% on average. Its competing phases and elements may have used any of our builds. Put on one zero, their energies agreed within 0.13 meV per atom in nine of ten, but about one magnetic run in fifty ended in another state."}, "notes": ["A learned potential took the relaxation's first steps, and DFT finished it. No distortion of lower symmetry was looked for, except any that an order of spins or orbitals brings, so the crystal may be unstable against one.", "The hull is built from a list of measured and predicted phases of these elements, in the same method. Most of those were relaxed by a learned potential and then loosely by DFT, which in a few left the potential's cell as it was.", "In our tests the cohesive energies of 22 transition metals missed by 0.4 eV per atom on average, and a compound carries its elements' errors in proportion.", "The states at the Fermi level are averaged over about 0.1 eV.", "A label such as Rh1 counts that element's sites, in the structure's order.", "The formation energy is relative to hcp Ru, fcc Rh and fcc Al.", "Our list of phases has no other structure of this formula, so none was compared."], "values": {"formation_energy_eV_per_atom": -1.133, "energy_above_hull_meV_per_atom": 0, "cohesive_energy_eV_per_atom": 5.72, "band_gap_eV": 0.0, "states_at_fermi_level_per_eV_per_atom": 0.15, "unenhanced_sommerfeld_coefficient_mJ_per_K2_per_mol_of_atoms": 0.34, "density_g_per_cm3": 8.17, "volume_Å3_per_atom": 13.17, "magnetic_order": "none", "dimensions_of_bonding": 3, "is_polar": false, "nearest_neighbours_Å": {"Ru–Al": 2.56, "Rh–Al": 2.57}, "neighbours": {"Ru": "8 Al at 2.56 Å and 6 Rh (2 at 2.98 and 4 at 3.00 Å)", "Rh1": "8 Al (4 at 2.57 and 4 at 2.59 Å), 4 Rh at 2.97 Å and 2 Ru at 2.98 Å", "Rh2": "8 Al (4 at 2.58 and 4 at 2.59 Å) and 6 Rh (2 at 2.95, 2 at 2.97 and 2 at 2.98 Å)", "Rh3": "8 Al (6 at 2.57 and 2 at 2.59 Å), 4 Rh (2 at 2.95 and 2 at 2.98 Å) and 2 Ru at 3.00 Å", "Al1": "2 Ru at 2.56 Å, 6 Rh at 2.59 Å and 6 Al (1 at 2.94, 4 at 2.96 and 1 at 3.02 Å)", "Al2": "1 Ru at 2.56 Å, 7 Rh (4 at 2.57, 2 at 2.58 and 1 at 2.59 Å) and 6 Al (3 at 2.96 and 3 at 3.00 Å)"}, "lowest_mixture_of_other_formulas": [{"formula": "RuRh3Al4", "space_group": "Pmmm", "share_of_atoms": 0.667, "formation_energy_eV_per_atom": -1.1, "structure_is_from": "Alexandria"}, {"formula": "RhAl", "space_group": "Pm-3m", "share_of_atoms": 0.333, "formation_energy_eV_per_atom": -1.167, "structure_is_from": "the Materials Project"}], "energy_above_that_mixture_meV_per_atom": -11}, "structure": {"cell": {"a": 4.206, "b": 5.958, "c": 12.613}, "sites": [["Ru", "2a", 0, 0, 0], ["Rh", "2d", 0.5, 0, 0.5], ["Rh", "4i", 0, 0, 0.3333], ["Rh", "4j", 0.5, 0, 0.1692], ["Al", "4h", 0, 0.2536, 0.5], ["Al", "8l", 0, 0.2481, 0.1652]], "relaxed_in": "r²SCAN", "before_relaxation": {"source": "a guess, made by putting other elements into another crystal's structure, and relaxing or resizing it with learned potentials", "space_group": "Immm", "cell": {"a": 4.216, "b": 5.963, "c": 12.65}, "sites": [["Ru", "2a", 0, 0, 0], ["Rh", "2d", 0.5, 0, 0.5], ["Rh", "4i", 0, 0, 0.3335], ["Rh", "4j", 0.5, 0, 0.1691], ["Al", "4h", 0, 0.2534, 0.5], ["Al", "8l", 0, 0.2483, 0.1654]]}}, "notes_on_the_results": {"notes": ["The relaxed crystal is itself among the listed phases, one built by analogy with a form of FeRh₅Al₆.", "No lower state came from starting with parallel spins."]}, "run_times": {"relaxation_and_ground_state": ["The learned potential PET-MAD, first guess at the structure, which DFT may not use (12 atoms): 11 s on 4 vCPUs (AMD EPYC).", "r²SCAN single point, 5 runs (12 atoms): from 7 s (192 k-points, light settings) to 21 s (540 k-points) on 4 vCPUs (AMD EPYC), summing to 68 s.", "r²SCAN relaxation (12 atoms, 243 k-points, 5 steps): 8 s on 16 vCPUs (AMD EPYC).", "r²SCAN single point with band energies (12 atoms, 320 k-points, bands at 235 k-points): 14 s on 16 vCPUs (AMD EPYC).", "Together these used 11 vCPU-minutes."]}}